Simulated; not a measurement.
{"formula": "GeTe", "space_group": "R3m", "property": "a dopant's or impurity's charge states, levels and formation energy", "of": {"defect": "interstitial Co"}, "series": ["Guests between the atoms in GeTe (R3m)", "Co between the atoms in different crystals"], "results": {"r²SCAN+rVV10": {"method": {"name": "r²SCAN+rVV10 supercell at one k-point, searched from several starting structures in PBEsol, corrected for its size, and set against HSE06's band edges, with the energies of the states that are stable or nearly so from a larger supercell of 100 atoms at four k-points", "program": "VASP 6.6.1 for the supercells and the alignment of the band edges, and our DFT code for the host's permittivities, gap in HSE06 and competing phases, with our own scripts for the search, the relaxations and the size correction", "known_error": "As it's run here, against 10 measured levels of interstitials (all in Si or Ge), this method was 0.08 eV off on average, or 7% of the gap (18% at worst), where guessing mid-gap is 27% off. Any that it didn't find in the gap (2) count as at its edge. That passed our mark. For impurities of all sorts it missed our pass mark in Ge, since it lacked over a fifth of the levels and it often mistook the change from one guest to another: 29 levels were 24% of the gap off on average, and mostly too high. The tests of the method as it's run here weren't blind: the calculation, and our rules for which values count, were refined after results on those cases had been seen, though nothing was fitted to them. Formation energies were checked only for 8 interstitial 3d metals in Si, and were 0.43 eV (16%) from measured ones on average, and mostly too low.", "formation_energies": "They are VASP's, all lowered by 0.02 eV, which is our DFT code's difference from it on single points at a charge of +1, each with its own elements. That is because VASP's PAW files here are lighter."}, "values": {"host_band_gap_in_HSE06_eV": 0.72, "stable_charges": [1, -1], "further_charges_may_be_stable": true, "transition_levels": [{"charges": "+1/-1", "above_valence_band_eV": 0.37, "below_conduction_band_eV": 0.35}], "formation_energy_with_fermi_level_at_valence_band_top_eV": {"+2": 1.75, "+1": 1.58, "0": 1.97, "-1": 2.32, "-2": 3.23, "-3": 3.96}, "formation_energy_with_fermi_level_in_mid_gap_eV": 1.94, "growth_for_these_energies": {"favours_the_defect": "most", "chemical_potentials_from_elements_at_0_K_eV": {"Co": -0.57}, "in_equilibrium_with": ["solid Co₂Ge₃Te₃ from the Materials Project"]}, "unpaired_electrons": {"+1": 2, "-1": 0}}, "bader_charges": {"method": "Bader's partition of r²SCAN+rVV10's density in our DFT code, on VASP's structures and spins, in units of e. They are usually much smaller than formal charges.", "by_the_cell's_charge": {"+1": {"guest": 0.29, "nearest_neighbours": [{"element": "Ge", "count": 4, "mean_charge": 0.35, "in_the_perfect_crystal": 0.39}, {"element": "Te", "count": 4, "mean_charge": -0.38, "in_the_perfect_crystal": -0.39}]}, "−1": {"guest": -0.16, "nearest_neighbours": [{"element": "Ge", "count": 4, "mean_charge": 0.3, "in_the_perfect_crystal": 0.39}, {"element": "Te", "count": 3, "mean_charge": -0.34, "in_the_perfect_crystal": -0.39}]}}}, "second_code": {"method": "Our DFT code repeated the stable states in r²SCAN+rVV10 as single points on VASP's structures and spins, with its own PAW files and its own energies of the elements. It then searched each for a lower electronic state, with the spin free and the atoms held. The structures, the band edges, any change in a larger supercell and any hydrogen-like estimate are taken from the first calculation, so those aren't checked.", "levels_above_valence_band": {"(+1/−1)": {"VASP_eV": 0.37, "dft_eV": 0.39, "difference_as_percent_of_the_gap": 3.6}}, "formation_energy_from_the_elements_in_mid_gap": {"VASP_eV": 1.4, "dft_eV": 1.38, "difference_as_percent": -1.4}, "search_by_charge": {"+1": "It found no state more than 0.05 eV lower.", "−1": "It found no state more than 0.05 eV lower."}}}, "HSE06": {"method": {"name": "HSE06 supercell at one k-point, with the atoms relaxed from where r²SCAN+rVV10 left them after a search in PBEsol, and corrected for its size, with r²SCAN+rVV10's changes of energy in a larger supercell of 100 atoms at four k-points", "program": "Our DFT code, after the semilocal runs in VASP 6.6.1, with our own scripts for the search, the relaxations and the size correction", "known_error": "As it's run here, against 9 measured levels of interstitials (all in Si or Ge), this method was 0.13 eV off on average, or 12% of the gap (28% at worst), where guessing mid-gap is 26% off. Any that it didn't find in the gap (2) count as at its edge. That missed our pass mark, since it lacked over a fifth of the levels. It gave no value for 1 more. For impurities of all sorts it missed our pass mark in Ge, since it lacked over a fifth of the levels and it often mistook the change from one guest to another: 30 levels were 24% of the gap off on average, and mostly too high. The tests of the method as it's run here weren't blind: the calculation, and our rules for which values count, were refined after results on those cases had been seen, though nothing was fitted to them."}, "values": {"host_band_gap_eV": 0.72, "stable_charges": [1, 0], "further_charges_may_be_stable": true, "transition_levels": [{"charges": "+1/0", "above_valence_band_eV": null, "below_conduction_band_eV": null}]}}, "DD-RSH-CAM": {"method": {"name": "DD-RSH-CAM supercell at one k-point, with the atoms relaxed from where r²SCAN+rVV10 left them after a search in PBEsol, and also from where the other hybrid did, and corrected for its size, with r²SCAN+rVV10's changes of energy in a larger supercell of 100 atoms at four k-points", "program": "Our DFT code, after the semilocal runs in VASP 6.6.1, with our own scripts for the search, the relaxations and the size correction", "known_error": "As it's run here, against 9 measured levels of interstitials (all in Si or Ge), this method was 0.23 eV off on average, or 20% of the gap (54% at worst), and mostly too high, where guessing mid-gap is 26% off. Any that it didn't find in the gap (2) count as at its edge. That missed our pass mark, since it lacked over a fifth of the levels. It gave no value for 1 more. For impurities of all sorts it missed our pass mark in Ge, since it lacked over a fifth of the levels and it often mistook the change from one guest to another: 30 levels were 23% of the gap off on average, and mostly too high. The tests of the method as it's run here weren't blind: the calculation, and our rules for which values count, were refined after results on those cases had been seen, though nothing was fitted to them."}, "values": {"host_band_gap_eV": 0.54, "stable_charges": [2, 1, 0], "further_charges_may_be_stable": true, "transition_levels": [{"charges": "+2/+1", "above_valence_band_eV": 0.42, "below_conduction_band_eV": 0.11}, {"charges": "+1/0", "above_valence_band_eV": null, "below_conduction_band_eV": null}]}}}, "formation_energy_from_the_elements_in_mid_gap": {"about": "The guest comes from its element at 0 K, and any atom that it replaces returns to its own, so no compound limits their chemical potentials. The Fermi level is in the middle of HSE06's gap, and each method has its own lowest charge there. The elements have r²SCAN's structures and magnetic orders in each method, but for weak moments and moves worth under 0.05 eV, and any change that r²SCAN found in a larger supercell is added in each. Unless it's noted otherwise, the r²SCAN and rev-vdW-DF2 values are VASP's, shifted by our DFT code's difference from it on single points in r²SCAN. The HSE06 value comes from the same code and supercells as its levels, with no dispersion forces. The rev-vdW-DF2 value comes from single points in VASP on r²SCAN's structures and spins, at each charge within 0.5 eV of the lowest in r²SCAN. HSE06's and rev-vdW-DF2's formation energies haven't been checked against measurements. The charge in mid-gap is +1 in r²SCAN+rVV10, −1 in rev-vdW-DF2.", "r²SCAN+rVV10": {"program": "VASP, shifted towards our DFT code", "charge": 1, "energy_eV": 1.38}, "HSE06": {"no_value": "It isn't settled in this method."}, "rev-vdW-DF2": {"program": "VASP, shifted towards our DFT code", "charge": -1, "energy_eV": 1.12}, "agreement": {"on_the_sign": "they agree", "spread_eV": 0.26, "spread_as_percent_of_the_mean_size": 21}}, "explaining_quantities": {"about": "These are for the first supercell, and the charges that came out stable, except those whose energy is only an estimate. Each functional relaxes from the last one's structure, and stops once it's predicted to gain under 8 meV more (16 in r²SCAN, after its first step), so distances may be a few hundredths of an Å off its own minimum, or still the last one's. One k-point can split bonds that should be equal, by as much as 6% for a soft centre in a narrow gap, and so a splitting of that size doesn't show a real distortion. A guest's move off its site may be false too. Orbitals are Kohn–Sham ones at the supercell's one k-point, which misses the band edges, and count from that functional's own valence-band top with no correction for the cell's charge, so they aren't transition levels. The nearest atoms needn't all be bonded.", "host_band_edges_on_r²SCAN+rVV10's_structure_with_the_mean_potentials_aligned": {"r²SCAN+rVV10": {"valence_band_top_eV": 0.0, "conduction_band_bottom_eV": 0.52}, "HSE06": {"valence_band_top_eV": -0.11, "conduction_band_bottom_eV": 0.61}}, "host_static_permittivity_in_r²SCAN_principal_values": [39.2, 105.8, 105.8], "r²SCAN+rVV10": {"moments_and_shares": "within VASP's atomic spheres", "by_charge": {"+1": {"nearest_atoms_Å": {"Ge": [2.48, 2.66, 2.72, 2.84], "Te": [2.59, 2.65, 2.7, 2.9]}, "largest_move_of_a_host_atom_Å": 0.16, "the_cell's_moment_μB": 2, "moment_on_the_guest_μB": 1.67, "highest_filled_orbital": {"eV": -0.38, "percent_on_the_guest": 7}, "lowest_empty_orbital": {"eV": 0.49, "percent_on_the_guest": 42}}, "-1": {"nearest_atoms_Å": {"Ge": [2.28, 2.48, 2.56, 2.6], "Te": [2.51, 2.52, 2.59]}, "largest_move_of_a_host_atom_Å": 0.3, "the_cell's_moment_μB": 0, "highest_filled_orbital": {"eV": -0.14, "percent_on_the_guest": 38}, "lowest_empty_orbital": {"eV": 0.69, "percent_on_the_guest": 10}}}}, "HSE06": {"moments_and_shares": "Hirshfeld's and Voronoi's, in our DFT code", "by_charge": {"+1": {"is_settled": false, "nearest_atoms_Å": {"Ge": [2.62, 2.65, 2.82, 2.88], "Te": [2.64, 2.68, 2.7, 2.85]}, "largest_move_of_a_host_atom_Å": 0.17, "the_cell's_moment_μB": 2, "moment_on_the_guest_μB": 1.83, "highest_filled_orbital": {"eV": -0.47, "percent_on_the_guest": 2}, "lowest_empty_orbital": {"eV": 0.95, "percent_on_the_guest": 6}}}}, "DD-RSH-CAM": {"moments_and_shares": "Hirshfeld's and Voronoi's, in our DFT code", "by_charge": {"+2": {"nearest_atoms_Å": {"Te": [2.73, 2.73, 2.76, 2.77], "Ge": [2.8, 2.82, 2.83, 2.94]}, "largest_move_of_a_host_atom_Å": 0.35, "the_cell's_moment_μB": 3, "moment_on_the_guest_μB": 2.68, "highest_filled_orbital": {"eV": -0.49, "percent_on_the_guest": 1}, "lowest_empty_orbital": {"eV": 0.6, "percent_on_the_guest": 10}}, "+1": {"nearest_atoms_Å": {"Te": [2.7, 2.75, 2.75, 2.77], "Ge": [2.77, 2.83, 2.86, 2.88]}, "largest_move_of_a_host_atom_Å": 0.32, "the_cell's_moment_μB": 2, "moment_on_the_guest_μB": 2.57, "highest_filled_orbital": {"eV": 0.22, "percent_on_the_guest": 11}, "lowest_empty_orbital": {"eV": 0.68, "percent_on_the_guest": 2}}}}}, "structure": {"host": {"relaxed_in": "r²SCAN+rVV10", "relaxed_by": "our DFT code", "cell": {"a": 4.171, "c": 10.808}, "sites": [["Ge", "3a", 0, 0, 0], ["Te", "3a", 0, 0, 0.4678]], "starting_structure": "a calculated one from the Materials Project"}, "defect_in_r²SCAN+rVV10": {"supercell_vectors_Å": [[0.0, 0.0, -10.808], [10.428, 6.021, -3.603], [0.0, -12.042, -3.603]], "the_16_nearest_atoms_from_the_guest_by_charge_Å": {"+1": [["Ge", 0.07, -2.27, 1.0], ["Te", -2.08, -0.99, -1.19], ["Te", 0.16, 0.33, 2.62], ["Ge", 0.08, 0.23, -2.65], ["Te", 2.27, -0.93, -1.12], ["Ge", -2.06, 1.46, 1.01], ["Ge", 2.21, 1.48, 0.99], ["Te", 0.14, 2.68, -1.08], ["Te", -1.96, -3.33, 2.51], ["Te", 0.12, -4.51, -1.08], ["Te", 2.21, -3.3, 2.51], ["Ge", -4.08, -2.15, 0.98], ["Te", -4.05, 0.27, 2.52], ["Ge", -1.99, -3.43, -2.67], ["Ge", 2.12, -3.38, -2.65], ["Ge", 4.24, -2.14, 1.0]], "-1": [["Ge", 0.11, 0.08, 2.27], ["Ge", -1.8, -1.02, -1.36], ["Te", 0.08, -2.5, 0.2], ["Te", -2.12, 1.34, 0.18], ["Ge", 1.88, -1.0, -1.41], ["Te", 2.23, 1.31, 0.11], ["Ge", 0.05, 2.19, -1.41], ["Te", 0.09, 0.07, -3.68], ["Te", -2.0, -1.14, 3.63], ["Te", 2.22, -1.14, 3.69], ["Te", 0.1, 2.53, 3.68], ["Ge", -2.02, -3.54, 2.11], ["Ge", -4.1, 0.06, 2.11], ["Ge", 2.15, -3.55, 2.16], ["Ge", -2.03, 3.67, 2.14], ["Te", -4.09, -2.34, 0.12]]}}}, "notes": {"on all the methods": ["Charges from +3 to −3 were calculated, in a supercell of 50 atoms whose images lie 10.8 Å apart. There, at one mean-value k-point, away from Γ, VASP relaxed 117 defect structures with PBEsol, and then, with r²SCAN+rVV10, the best at each charge that the defect held. A relaxation stops, often at its first step in the second functional, once it is predicted to gain under 4 meV more in the first or 8 meV in the second (16 after its first step), and that gain is counted. One that runs out of steps may have up to 50 meV left. The size correction (after Kumagai and Oba) uses a static permittivity of 39 to 106 by axis. Of the structures in PBEsol, 64 began from random places, at charges of +2, +1, 0, −1, −2 and −3, and three of these came to no usable end. Where PBEsol left other forms near the best there, the lowest few were relaxed in r²SCAN+rVV10 too. Last, three in PBEsol began from the best structure of a nearby charge. That stage, with its finds carried to nearby charges, lowered the first supercell's own state by 0.07 eV at 0, 0.07 eV at −1, 0.29 eV at −2 and 0.51 eV at −3. Since the first supercell's size can decide between close structures, one more of them, at a charge of −1, was relaxed in r²SCAN+rVV10 in a larger one too. No clearly lower state came of that.", "Only its likeliest places and some random ones were calculated, so a lower one may have been missed.", "A guest that takes a host atom's site, and leaves that atom between the others, can count as this defect too, but the search often misses such forms. The values aren't compared with those of the two as separate defects, which may cost less.", "Only the nearest neighbours are listed, so longer bonds may be left out.", "Every value leaves out spin–orbit coupling, which in r²SCAN+rVV10 narrows the host's gap by 0.10 eV (20%).", "The host was relaxed with its symmetry kept. On a coarser k-mesh that both codes took, VASP's gap with the supercell's PAW files differs from our DFT code's in HSE06 by −0.020 eV (−2.7%), and in DD-RSH-CAM by +0.030 eV (+5.5%).", "DD-RSH-CAM's share of exact exchange comes from the electronic permittivity in r²SCAN, and wasn't made self-consistent. Fitted to the screening in the random-phase approximation on r²SCAN's bands, its inverse range is 1.21 Å⁻¹.", "The search can still miss a lower structure. In 91 settled defects of a random sample, twelve further random starting structures at each charge that they held lowered the least energy at some Fermi level by over 0.1 eV in 11, in r²SCAN's first supercell. The median of those falls was 0.4 eV (17% of the gap), and the largest 1.9 eV. Counting unstable charges too, 27 of 424 states fell by over 0.1 eV. This record's values include no such further random structures.", "At a charge of 0, −1 and −2, the stage with random starts replaced the search's earlier state, for a gain of under 0.5 eV. That earlier state may not have gone on to any larger supercell or hybrid, where it could be the lower. ", "To scale any error here, 0.1 eV is 14% of this crystal's gap in HSE06. The tests and other runs of ours that the methods' notes cite mostly used earlier builds of the programs."], "on r²SCAN+rVV10": ["Aligned by the mean electrostatic potential, HSE06's valence-band top lies 0.11 eV below r²SCAN+rVV10's, and its conduction-band bottom 0.09 eV above r²SCAN+rVV10's, whose gap is 0.52 eV with the supercell's settings. Unless it is said below, a deep level stays put while those edges move, so its depth changes by that edge's shift.", "With r²SCAN+rVV10, VASP also relaxed the states that are stable or nearly so in a larger supercell, of 100 atoms whose images lie 14.0 Å apart, and corrected them likewise. That changed their energies by −0.08 eV at +2, −0.01 eV at +1, +0.06 eV at 0, +0.16 eV at −1, +0.30 eV at −2 and +0.43 eV at −3. In that cell they and the perfect crystal were last relaxed with four k-points in place of one, which by itself changed their energies by up to 0.08 eV, except that a state with a trapped or a widely spread carrier kept one, and takes that change from a state without it. One k-point had distorted the perfect crystal there, by 0.06 Å (root mean square), which the four undid. The first supercell keeps such a distortion, of 0.04 Å in r²SCAN+rVV10, so its structures are less sure. The results include those changes, while the structures and the relaxation that follows a capture are the first cell's. Any other charge takes the change of the nearest one that was repeated. Counting from the valence-band top, the first cell alone gave (+1/−1) at 0.28 eV; (−1/−3) at 0.69 eV. A still larger cell might move the formation energy by up to as much again, either way.", "Where one more hole or electron leaves the structure and the other spins much as they were, the number of such carriers that are taken to move with their band edge grows by at most one, and beyond the stable charges it doesn't fall. ", "The level (+1/−1) takes more than one electron at once, but there the charge 0 lies 0.02 eV higher, so near that a negative U isn't shown.", "At a charge of +1, with two unpaired electrons and 86% of the atoms' spin on one Co, it has 4 Ge at 2.48 to 2.84 Å and 4 Te at 2.59 to 2.90 Å. At a charge of −1, it has 4 Ge at 2.28 to 2.60 Å and 3 Te at 2.51 to 2.59 Å.", "From its element at 0 K, whatever else that would form, it costs 0.57 eV less.", "At a charge of 0 the defect can capture an electron from the conduction-band bottom, which frees 0.37 eV. The atoms then move, by 4.1 amu^½ Å in mass-weighted distance, and give 0.20 eV to phonons, so the emission peaks at 0.17 eV. Of that relaxation, 0.02 eV is the correction for the cell's size, mostly for the ions' polarisation beyond it. The motion and its forces are only those within the cell. By the forces that set off that motion, the phonons' mean energy is 16 meV, and so the Huang–Rhys factor is 12. That makes the band 0.13 eV wide at half its height in the cold, and 0.24 eV at 300 K. The two states' parabolas cross 0.04 eV up, which is the classical barrier to capture without light. Any error in HSE06's gap passes into these energies. This capture is at the level (0/−1), 0.35 eV above the valence-band top and 0.37 eV below the conduction-band bottom. That isn't among the levels above, since the state at a charge of 0 misses being stable by 0.02 eV where it comes nearest. In that state, with one unpaired electron and 78% of the atoms' spin on one Co, it has 4 Ge at 2.34 to 2.66 Å and 3 Te at 2.54 to 2.57 Å. Stiff modes rule the phonons' mean energy, so the Huang–Rhys factor is a lower bound. This isn't the light of a transition within Co's own d or f shells, which wasn't calculated. By these energies so much of what the capture frees goes to phonons that it would hardly give light, so its peak and width are only for information. In our tests of an earlier version of this method in GaN, emission peaks were 0.15 to 0.9 eV too low, or 4 to 26% of its gap.", "Where Co has a partly filled d or f shell, its levels are less sure, since r²SCAN misplaces such a shell.", "At a charge of −2 and −3, where it isn't stable, the last carriers may be the band's own, which only so small a cell holds near the defect.", "The chemical potentials rest on energies at 0 K in r²SCAN+rVV10, by our DFT code, of the elements, the host and any competing phases, each relaxed within its symmetry and searched for lower magnetic states in small cells. Those phases were picked from lists of known and predicted crystals by earlier calculations and learned potentials' estimates, so one may have been missed. Unmeasured cells that seem to be only the host with a little of the guest weren't counted."], "on HSE06": ["Our DFT code then relaxed the perfect cell and seven of the defect's structures in HSE06, on the same lattice but without dispersion forces. The perfect cell's atoms moved by up to 0.01 Å, which gained 0.01 eV, and the defect's structures were given the same moves beforehand. The valence-band top and the gap of 0.72 eV are HSE06's by our DFT code for the crystal's own cell, whose atoms were relaxed likewise, but on a k-mesh and with its symmetry kept. That hardly changed the gap.", "At each structure's end our DFT code searched for a lower electronic state, with the net spin free. The atoms were held in that search, so it can miss a state that is lower only once they have moved. For the states that count it found none more than 0.03 eV lower.", "With r²SCAN+rVV10, VASP also relaxed the states that are stable or nearly so in a larger supercell, of 100 atoms whose images lie 14.0 Å apart, and corrected them likewise. That changed their energies by −0.08 eV at +2, −0.01 eV at +1, +0.06 eV at 0, +0.16 eV at −1, +0.30 eV at −2 and +0.43 eV at −3. In that cell they and the perfect crystal were last relaxed with four k-points in place of one, which by itself changed their energies by up to 0.08 eV, except that a state with a trapped or a widely spread carrier kept one, and takes that change from a state without it. One k-point had distorted the perfect crystal there, by 0.06 Å (root mean square), which the four undid. The first supercell keeps such a distortion, of 0.04 Å in r²SCAN+rVV10, so its structures are less sure. HSE06 wasn't run in that cell, and its energies at those charges are given the same changes. Any other charge takes the change of the nearest one that was repeated.", "As the Fermi level rises through the gap, the defect's charge goes from +1 to 0. (+1/0) isn't settled: at a charge of 0, a further electron may well be held like the one before it, but this method can't show by how much. It isn't known whether the defect can turn negative.", "Counting from the valence-band top, the study from r²SCAN+rVV10's energies, in the same gap, has (+1/−1) at 0.37 eV.", "At a charge of +1, with two unpaired electrons and 89% of the atoms' spin on one Co, it has 4 Ge at 2.62 to 2.88 Å and 4 Te at 2.64 to 2.85 Å.", "At a charge of −1 it can rearrange, but the best such structure that was found misses being stable by 0.20 eV where it comes nearest: it has 4 Ge at 2.27 to 2.56 Å and 3 Te at 2.50 to 2.57 Å.", "The defect's own relaxation in HSE06 gained 0.05 eV at +2, 0.08 eV at +1, 0.11 eV at 0, 0.03 eV at −1, 0.14 eV at −2 and 0.03 eV at −3.", "Where Co has a partly filled d or f shell, its levels are less sure, since its starting structures and spins come from semilocal functionals, and a hybrid too can misplace such a shell.", "These further numbers aren't settled. By HSE06's own states, at +2, +1, 0, −1, −2 and −3, (+1/0) lies 0.06 eV inside the conduction band."], "on DD-RSH-CAM": ["Our DFT code then relaxed the perfect cell and twelve of the defect's structures in DD-RSH-CAM, on the same lattice but without dispersion forces. The perfect cell's atoms moved by up to 0.01 Å, which gained 0.01 eV, and the defect's structures were given the same moves beforehand. The valence-band top and the gap of 0.54 eV are DD-RSH-CAM's by our DFT code for the crystal's own cell, whose atoms were relaxed likewise, but on a k-mesh and with its symmetry kept. That narrowed the gap by 0.01 eV. DD-RSH-CAM's share of exact exchange falls from 100% at short range to 3% at long range, which is the inverse of the crystal's electronic permittivity, and is half way between at 0.4 Å.", "At each structure's end our DFT code searched for a lower electronic state, with the net spin free. The atoms were held in that search, so it can miss a state that is lower only once they have moved. At a charge of −1 the state that counts is that search's, with two unpaired electrons, and lies 2.31 eV below the state with no net spin from which the search began, which is part of its gain on relaxing.", "At a charge of +1 the defect was also relaxed from the structure and spin that it has in HSE06, which gave the state that counts, whose gain on relaxing is from there. At a charge of 0 the defect was also relaxed from the structure and spin that it has in HSE06, which gave no clearly lower state that it holds tightly. At a charge of −1 the defect was also relaxed from the structure and spin that it has in HSE06, which gave no clearly lower state that it holds tightly. At a charge of −2 the defect was also relaxed from the structure and spin that it has in HSE06, which gave no clearly lower state that it holds tightly. At a charge of −3 the defect was also relaxed from the structure and spin that it has in HSE06, which gave no clearly lower state that it holds tightly.", "With r²SCAN+rVV10, VASP also relaxed the states that are stable or nearly so in a larger supercell, of 100 atoms whose images lie 14.0 Å apart, and corrected them likewise. That changed their energies by −0.08 eV at +2, −0.01 eV at +1, +0.06 eV at 0, +0.16 eV at −1, +0.30 eV at −2 and +0.43 eV at −3. In that cell they and the perfect crystal were last relaxed with four k-points in place of one, which by itself changed their energies by up to 0.08 eV, except that a state with a trapped or a widely spread carrier kept one, and takes that change from a state without it. One k-point had distorted the perfect crystal there, by 0.06 Å (root mean square), which the four undid. The first supercell keeps such a distortion, of 0.04 Å in r²SCAN+rVV10, so its structures are less sure. DD-RSH-CAM wasn't run in that cell, and its energies at those charges are given the same changes. Any other charge takes the change of the nearest one that was repeated.", "As the Fermi level rises through the gap, the defect's charge goes from +2 to +1, then 0. (+2/+1) lies 0.42 eV above the valence-band top and 0.11 eV below the conduction-band bottom. (+1/0) isn't settled: at a charge of 0, a further electron may well be held like the one before it, but this method can't show by how much. It isn't known whether the defect can turn negative.", "Counting from the valence-band top, the study from r²SCAN+rVV10's energies, in HSE06's gap of 0.7 eV, has (+1/−1) at 0.37 eV. That puts (+1/−1) 0.35 eV below HSE06's conduction-band bottom.", "At a charge of +2, with three unpaired electrons and 89% of the atoms' spin on one Co, it has 4 Te at 2.73 to 2.77 Å and 4 Ge at 2.80 to 2.94 Å. At a charge of +1, with two unpaired electrons and 79% of the atoms' spin on one Co, it has 4 Te at 2.70 to 2.77 Å and 4 Ge at 2.77 to 2.88 Å.", "The defect's own relaxation in DD-RSH-CAM gained 0.18 eV at +2, 0.19 eV at +1, 0.94 eV at 0, 2.56 eV at −1, 1.15 eV at −2 and 1.28 eV at −3.", "Where Co has a partly filled d or f shell, its levels are less sure, since its starting structures and spins come from semilocal functionals, and a hybrid too can misplace such a shell.", "These further numbers aren't settled. Another state at a charge of +1 isn't counted, since a carrier has a wide orbital, which in so small a cell gains too much by exchange with itself. If it is counted, then by DD-RSH-CAM's own states, at +2, +1, 0, −1, −2 and −3, (+2/+1) lies 0.12 eV below the conduction-band bottom, and (+1/0) lies 0.15 eV inside the conduction band. The energy of so spread an electron depends on the cell. At its one k-point, the perfect crystal's lowest empty level lies 0.37 eV above the conduction-band bottom, and the electron gains up to 0.05 eV by exchange with itself."]}, "run_times": ["HSE06 single point, with a search for lower states, in our DFT code (50 atoms): 493 s on 8 vCPUs (Intel Xeon).", "HSE06 relaxation, with a search for lower states, in our DFT code, 8 runs (50 to 51 atoms): 325 to 2,039 s each on 8 vCPUs (Intel Xeon).", "HSE06 band edges of the host in our DFT code, 2 runs (2 atoms): 11 s each on 16 vCPUs (AMD EPYC).", "HSE06 relaxation of the host's own cell in our DFT code (2 atoms): 12 s on 8 vCPUs (AMD EPYC).", "DD-RSH-CAM single point, with a search for lower states, in our DFT code (50 atoms): 511 s on 8 vCPUs (Intel Xeon).", "DD-RSH-CAM relaxation, with a search for lower states, in our DFT code, 14 runs (50 to 51 atoms): 347 to 8,103 s each on 8 vCPUs (AMD EPYC, Intel Xeon).", "DD-RSH-CAM band edges of the host in our DFT code, 2 runs (2 atoms): 9 to 13 s each on 16 vCPUs (AMD EPYC).", "DD-RSH-CAM relaxation of the host's own cell in our DFT code (2 atoms): 9 s on 8 vCPUs (AMD EPYC).", "HSE06 single point of a reference in our DFT code (2 atoms): 239 s on 8 vCPUs (AMD EPYC).", "r²SCAN+rVV10 single point, with a search for lower states, in our DFT code, 3 runs (50 to 51 atoms): 53 to 169 s each on 8 vCPUs (AMD EPYC).", "r²SCAN+rVV10 single point of a reference in our DFT code (2 atoms): 22 s on 8 vCPUs (AMD EPYC)."]}